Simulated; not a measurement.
{"formula": "Fe4Ni5", "space_group": "Immm", "property": "magnetic ground state among collinear orders", "method": {"name": "r²SCAN", "program": "dft", "known_error": "On metals of V to Ni other than oxides and halides in our tests, it told rightly whether a magnet has a net moment or is an antiferromagnet in 82 of 96, made strong magnets' net moments 14% too large on average, and gave moments to 13 of 22 that have no magnetic order. Its competing phases and elements may have used any of our builds. Put on one zero, their energies agreed within 0.13 meV per atom in nine of ten, but about one magnetic run in fifty ended in another state."}, "notes": ["The moments are spins alone, and a site's is that within a sphere whose radius is about 0.4 of its atom's shortest bond.", "A label such as Ni1 counts that element's sites, in the structure's order.", "Moments that are too large can reverse the polarisation's sign, as they do in iron.", "r²SCAN puts the magnetic metals Cr, Fe and Co too low in energy beside many of their compounds, so one that has been made can seem unstable, most of all where that element is among its competing phases.", "In our tests r²SCAN made most magnetic metals' net moments too large, a few by over half. A weak moment can be several times too large, and even a large one may not be real."], "caution": "Some of these results are doubtful; see the notes after them.", "structure": {"cell": {"a": 2.599, "b": 8.678, "c": 8.961}, "sites": [["Fe", "8l", 0, 0.3461, 0.318], ["Ni", "2a", 0, 0, 0], ["Ni", "4g", 0, 0.3004, 0], ["Ni", "4i", 0, 0, 0.3625]], "relaxed_in": "r²SCAN", "starting_structure": "a calculated one from the Alexandria database"}, "values": {"magnetic_order": "ferromagnetic", "kind_of_order_is_decided_in_this_method": true, "net_moment_μB_per_formula_unit": 15.22, "magnetisation_T": 1.75, "site_moments_μB": {"Fe": 2.99, "Ni1": 0.86, "Ni2": 0.81, "Ni3": 0.77}, "spin_polarisation_at_fermi_level_percent": -63, "list_of_orders": [{"order": "parallel spins", "energy_meV_per_magnetic_atom": 0}, {"order": "spins opposed in none of the Fe–Fe pairs at 2.44 Å, all at 2.67 Å and none at 3.26 Å", "energy_meV_per_magnetic_atom": 73}, {"order": "spins opposed in none of the Fe–Fe pairs at 2.44 Å, none at 2.67 Å and all at 3.26 Å", "energy_meV_per_magnetic_atom": 83}, {"order": "spins opposed in all of the Fe–Fe pairs at 2.44 Å, none at 2.67 Å and none at 3.26 Å", "energy_meV_per_magnetic_atom": 102}]}, "ground_state": {"method": "r²SCAN", "program": "dft", "energy_above_hull_meV_per_atom": 88}, "notes_on_the_results": {"notes": ["By their coarse meshes of k-points, the list's energies can be several meV off.", "The polarisation is averaged over about 0.1 eV, and is negative since it favours the minority spin.", "Another structure of this formula, one from Alexandria in space group I4/mmm, lies 58 meV per atom below the crystal.", "This is the lowest state found from 19 collinear starts. The list's distances and energies, per Fe or Ni atom, are from rougher runs with fewer k-points, on the structure relaxed from parallel spins. With the two compared states relaxed and with the full k-points, the best other state lies 72 meV per Fe or Ni atom higher. The list leaves out further states, from +111 up."]}}